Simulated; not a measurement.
{"formula": "ScRhIrSi2", "space_group": "I-4m2", "property": "plasma frequency and Fermi velocity", "method": {"name": "r²SCAN", "program": "The DFT code and BoltzTraP2 26.3.1", "known_error": "In our tests on 28 metals, its plasma frequencies missed the measured ones by 13% in the median and were mostly too high, most of all in the magnets Fe and FeSn, at 1.7 and 2.6 times the measured."}, "notes": ["BoltzTraP2 interpolated the bands from 264 irreducible k-points. The sums over the Fermi surface are at 300 K, without spin–orbit coupling. The plasma frequency is Drude's, unscreened. All electrons are taken to have one mean free path λ, which isn't calculated. Correlations that make electrons heavier are left out."], "values": {"plasma_frequency_eV": 4.47, "rms_fermi_velocity_1e5_m_per_s": 5.38, "resistivity_times_mean_free_path_1e-16_ohm_m2": 14.9, "lowest_plasma_frequency_eV": 3.89, "highest_plasma_frequency_eV": 5.45, "resistivity_times_mean_free_path_along_best_axis_1e-16_ohm_m2": 10.7, "resistivity_times_mean_free_path_along_worst_axis_1e-16_ohm_m2": 18.5}, "structure": {"cell": {"a": 3.987, "c": 9.75}, "sites": [["Sc", "2a", 0, 0, 0], ["Rh", "2c", 0, 0.5, 0.25], ["Ir", "2d", 0, 0.5, 0.75], ["Si", "4e", 0, 0, 0.3803]], "relaxed_in": "r²SCAN", "starting_structure": "a calculated one from the Open Quantum Materials Database"}, "ground_state": {"method": "r²SCAN", "program": "dft", "energy_above_hull_meV_per_atom": 0, "magnetic_order": "none"}, "notes_on_the_results": {"notes": ["The plasma frequency is 3.89 eV in the ab plane and 5.45 along c, with a root mean square of 4.47. On their own k-mesh, these sums have 0.41 states per eV and atom at the Fermi level.", "The resistivity times λ is 18.5 × 10⁻¹⁶ Ω m² in the ab plane and 10.7 along c, with a harmonic mean of 14.9."]}, "run_times": {"this_property": ["r²SCAN single point with band energies, 3 runs (5 atoms, 576 k-points): from 7 s (bands at 100 k-points) to 21 s (bands at 320 k-points) on 4 vCPUs (AMD EPYC), summing to 38 s.", "BoltzTraP2, band interpolation and Boltzmann transport, 2 runs (5 atoms, 3 bands): 6 s (100 irreducible k-points) and 6 s (264 irreducible k-points) on 4 vCPUs (AMD EPYC).", "Together these used 3.3 vCPU-minutes."]}}